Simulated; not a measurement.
{"material": "amorphous Ge₈Te₆₀S₃₂", "nominal_atomic_percent": {"Ge": 8.0, "S": 32.0, "Te": 60.0}, "how_its_cells_were_made": "A learned potential (a NEP) cooled 6 melts of about 100 atoms (starting temperature 1200 K) at 0.7 K/ps, under 0.3 GPa, and another, PET-MAD, annealed them. VASP, in r²SCAN+rVV10 without spin, then relaxed each glass's atoms and volume at 0 K. The melts were cooled under a load, which was chosen to bring six trial glasses near their measured densities. So fast a quench leaves more disorder than a real glass has, and the composition may really crystallise or unmix.", "cells": 6, "density": {"method": "The volume that VASP's r²SCAN+rVV10 gave after the learned potential's quench.", "known_error": "It was about 4% under the measured density in 32 chalcogenide glasses and films.", "g_per_cm3": 4.72}, "thermal_conductivity": {"method": "Calculated by the harmonic theory of Allen and Feldman, in r²SCAN+rVV10 without spin, by our plane-wave PAW DFT code. That relaxed each cell's atoms again at its volume, to 0.003 eV/Å, and found its force constants by perturbation theory, at 300 eV and Γ. They were interpolated to 4×4×4 wavevectors, with the long-ranged forces of the Born charges. Those forces are left out in cells 1, 3 and 6, where the filled and empty levels at that k-point, which may be a defect's, lie within 0.5 eV, and the levels there are smeared by 0.05 eV. A mode's diffusivity sums its couplings to the others by the heat flux, and we gave that sum's delta function a Gaussian's standard deviation of 0.34 to 0.35 meV, which is four spacings of the lower half of the modes. The modes have Bose–Einstein statistics, and the structure is frozen at every temperature. Anharmonicity, the long free paths of sound waves, any electrons' heat and a film's interfaces are left out.", "known_error": "It usually reads low, and it failed its check on changes. For about 35 chalcogenide glasses and films at room temperature, it gave a median of about 0.75 of the measured value, and 0.6 to 1.15 for eight in ten. Most bulk selenides read about 0.7, as did Ge₂Sb₂Te₅, the best-measured film, while one laboratory's films and two Te-rich glasses mostly read high. It followed the changes among bulk Ge–Ga–Se glasses, but among like tellurides it did worse than assuming none. Other temperatures are unchecked, and many such glasses soften or crystallise below 600 K.", "numerical_tests": "In tests on about ten chalcogenide cells, another k-point moved the value at 300 K by up to 4%, and the recommended 500 eV by about 1% at most. Leaving out the Born charges' forces lowered it by 2 to 6%. VASP's force constants, with our own sum, gave 7% more in one cell. Twice the atoms moved GeSe₂'s by −1 ± 3%.", "cautions": ["Some of these results are doubtful; see the notes after them."], "at_300_k_w_per_m_k": 0.137, "its_standard_error_over_the_cells": 0.003, "by_cell_at_300_k_w_per_m_k": {"1": 0.138, "2": 0.144, "3": 0.138, "4": 0.132, "5": 0.127, "6": 0.145}, "thermal_diffusivity_at_300_k_mm2_per_s": 0.114, "by_temperature_w_per_m_k": {"100 K": 0.128, "150 K": 0.133, "200 K": 0.135, "250 K": 0.137, "300 K": 0.137, "400 K": 0.138, "500 K": 0.138, "600 K": 0.138}, "notes_on_the_results": {"cautions": ["In cells 3 and 5, some interpolated modes away from Γ are imaginary, and are left out."]}}, "minimum_thermal_conductivity": {"method": "Cahill and Pohl's formula, for comparison, with the speeds of sound from Voigt's averages of VASP's r²SCAN+rVV10 elastic constants. For those a learned potential proposed how the ions follow a strain.", "known_error": "It reads high. For about 35 chalcogenides, the value at 300 K was a median 1.3 times the measured one, and 1.1 to 2.1 for eight in ten. Such cells' Young's moduli average about 14% under the measured ones, so the speeds are probably a little low.", "longitudinal_and_transverse_speeds_km_per_s": [2.24, 1.2], "at_300_k_w_per_m_k": 0.25, "at_high_temperature_w_per_m_k": 0.25}, "thermodynamics": {"method": "Our harmonic sums over the same r²SCAN+rVV10 modes of our DFT code, at constant volume.", "known_error": "They weren't checked against measurements. They leave out anharmonicity, expansion, the glass transition and the configurational entropy.", "heat_capacity_j_per_g_k": {"100 K": 0.193, "150 K": 0.224, "200 K": 0.24, "250 K": 0.249, "300 K": 0.254, "400 K": 0.26, "500 K": 0.263, "600 K": 0.265}, "vibrational_entropy_at_300_k_j_per_k_and_mole_of_atoms": 43.9, "zero_point_energy_mev_per_atom": 26.0}, "vibrations": {"method": "Our sums over the same harmonic r²SCAN+rVV10 modes and Allen–Feldman diffusivities of our DFT code, with the cells pooled. A participation ratio is 1 where all atoms share a mode's energy equally.", "known_error": "They weren't checked against measurements. In four cells of various glasses, VASP's wavenumbers agreed within about 5 cm⁻¹ (root mean square). So small a cell describes the lowest band poorly, and overstates a localised mode's participation ratio.", "columns": ["per cent of the modes", "their mean diffusivity in mm²/s", "per cent of the conductivity at 300 K", "their mean participation ratio at Γ", "per cent of the infrared intensity at Γ, by the Born charges of cells 2, 4 and 5"], "by_wavenumber_per_cm": {"0 to 50": [21.1, 0.271, 52.9, 0.39, 5.5], "50 to 100": [27.0, 0.135, 33.4, 0.35, 13.3], "100 to 150": [17.9, 0.058, 9.4, 0.22, 14.3], "150 to 200": [13.4, 0.025, 2.9, 0.13, 7.4], "200 to 250": [2.3, 0.009, 0.2, 0.03, 9.5], "250 to 300": [3.5, 0.008, 0.2, 0.03, 12.3], "300 to 350": [6.7, 0.008, 0.4, 0.05, 13.7], "350 to 400": [5.5, 0.01, 0.4, 0.07, 18.6], "400 to 450": [2.3, 0.006, 0.1, 0.06, 5.1], "450 to 500": [0.2, 0.0, 0.0, 0.02, 0.1], "500 to 550": [0.1, 0.0, 0.0, 0.02, 0.1]}}, "dielectric_response": {"method": "Perturbation theory in r²SCAN+rVV10 by our DFT code, on one shifted k-point, with the ions' part from the harmonic modes at Γ. One soft mode can dominate that part in a cell, so these are medians over cells 2, 4 and 5.", "known_error": "These weren't checked against measurements, and defect levels in a quenched cell's gap can inflate them. In 99 chalcogenide cells the electronic constant was a median 6% above that of a method in VASP, and the static one 9%. In cells 2, 4 and 5, the program warned that the k-points may be too few for this response.", "electronic_dielectric_constant": 12.7, "static_dielectric_constant": 25.4, "mean_born_charges_e": {"Ge": 2.93, "S": -1.78, "Te": 0.54}}, "run_times": ["r²SCAN+rVV10 relaxation, perturbation theory and Allen–Feldman sums in our DFT code, 3 runs (100 atoms): 909 to 1,028 s each on 16 vCPUs (AMD EPYC).", "r²SCAN+rVV10 relaxation, perturbation theory with a field and Allen–Feldman sums in our DFT code, 3 runs (100 atoms): 1,029 to 1,178 s each on 16 vCPUs (AMD EPYC)."]}